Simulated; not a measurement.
{"formula": "HgMn(SeCN)4", "space_group": "I-4", "property": "refractive index and optical absorption", "method": {"name": "r²SCAN by independent particles, moved to HSE06's gap, without excitons, local fields, phonons or spin–orbit coupling", "program": "dft", "known_error": "We have no test on magnets, and in our tests on 54 other crystals with direct gaps over 1.2 eV, it missed the refractive index measured below the gap by 3% on average."}, "notes": ["In a magnet one shift for all transitions is crude, and those within an ion's own shell, which colour many such crystals, are missing. If p, d or f levels of Hg form a band edge, spin–orbit coupling mixes them, which can brighten a weak or forbidden transition, though not one that parity forbids.", "The onsets share the error of HSE06's gap. In our tests on 44 magnetic insulators of 3d metals, HSE06 missed the measured gap, mostly an edge of absorption, by 0.7 eV on average, and was usually too wide.", "The remaining notes are on the crystal's structure and ground state.", "r²SCAN can choose the wrong magnetic order, or give one to a crystal that really has none."], "caution": "Some of these results are doubtful; see the notes after them.", "values": {"refractive_index_at_long_wavelengths": 2.04, "electronic_permittivity": 4.15, "refractive_index_at_589_nm": 2.14, "refractive_index_at_589_nm_by_polarisation": {"across c": 2.21, "along c": 2.01}, "birefringence_at_long_wavelengths": 0.152, "birefringence_at_589_nm": 0.196, "abbe_number": 12, "onset_of_direct_absorption_at_1_per_μm_eV": 3.5, "onset_above_band_gap_eV": 0.29, "onset_of_direct_absorption_at_10_per_μm_eV": 3.66, "direct_absorption_at_589_nm_per_μm": 0, "efficiency_of_an_ideal_solar_cell_0.5_μm_thick_by_direct_absorption_percent": 1.2}, "structure": {"cell": {"a": 11.47, "c": 4.817}, "sites": [["Hg", "2a", 0, 0, 0], ["Mn", "2c", 0, 0.5, 0.25], ["C", "8g", 0.0728, 0.2792, 0.885], ["N", "8g", 0.0448, 0.361, 0.0123], ["Se", "8g", 0.1184, 0.1555, 0.6852]], "relaxed_in": "r²SCAN", "starting_structure": "a measured one from the Crystallography Open Database"}, "ground_state": {"method": "r²SCAN", "program": "dft", "energy_above_hull_meV_per_atom": 329, "magnetic_order": "antiferromagnetic"}, "notes_on_the_results": {"notes": ["Every transition is moved up by 0.86 eV, which makes the least direct gap 3.46 eV, as in HSE06. The band gap in HSE06 is 3.21 eV, and without phonons nothing is absorbed between the two.", "The transition across r²SCAN's least direct gap is weak: its Kane energy 2|p|²/m is 0.05 eV, as a mean over polarisations (0.00 across c and 0.15 along c). The first transition at that point whose mean Kane energy is 1 eV or more lies 0.67 eV higher.", "The polarisations' onsets lie close together: their spread, from where one reaches 1 per μm to where all do, is 0.04 eV.", "Up to 10 eV, the mean ε₂, smoothed by 0.1 eV, has peaks of 5.5 at 4.5 eV, 5.6 at 6.2 eV and 2.4 at 8.9 eV.", "The order of its spins splits polarisations that the given structure makes alike, so the spread of the onsets is unsure, and the birefringence may owe something to that order.", "The remaining notes are on the crystal's structure and ground state.", "Its volume ends 5% larger than in the measured structure from which it began, which is beyond the usual error.", "Without a U, the gap in r²SCAN of a compound with moments on an open d shell can be several times too narrow."]}, "run_times": {"this_property": ["HSE06 single point with band energies (28 atoms, 15 k-points, bands at 7 k-points, spin-polarised): 82 s on 32 vCPUs (AMD EPYC).", "r²SCAN single point with independent-particle optics (28 atoms, 80 k-points, 40-point k-mesh for the optics, 263 bands, k·p interpolation between the k-points, spin-polarised): 2.5 min on 16 vCPUs (AMD EPYC).", "r²SCAN single point with independent-particle optics (28 atoms, 80 k-points, 1 k-point for the optics, 64 empty bands, spin-polarised): 99 s on 16 vCPUs (AMD EPYC).", "Together these used 1.8 vCPU-hours."]}}